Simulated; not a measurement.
{"formula": "La2Ni4RhSb3", "space_group": "P-4m2", "property": "relaxed structure and formation energy", "method": {"name": "r²SCAN", "program": "dft", "known_error": "On compounds other than oxides and halides in our tests, it missed measured formation enthalpies by 0.06 eV per atom and volumes by 1.6% on average. Its competing phases and elements may have used any of our builds. Put on one zero, their energies agreed within 0.13 meV per atom in nine of ten, but about one magnetic run in fifty ended in another state."}, "notes": ["A learned potential took the relaxation's first steps, and DFT finished it. No distortion of lower symmetry was looked for, except any that an order of spins or orbitals brings, so the crystal may be unstable against one.", "The values with spin–orbit coupling rest on a further run, with no atom moved. All the others leave it out.", "The hull is built from a list of measured and predicted phases of these elements, in the same method. Most of those were relaxed by a learned potential and then loosely by DFT, which in a few left the potential's cell as it was.", "In our tests the cohesive energies of 22 transition metals missed by 0.4 eV per atom on average, and a compound carries its elements' errors in proportion.", "The states at the Fermi level are averaged over about 0.1 eV.", "A label such as Ni1 counts that element's sites, in the structure's order.", "The formation energy is relative to double hcp La, ferromagnetic fcc Ni, fcc Rh and rhombohedral Sb.", "Our list of phases has no other structure of this formula, so none was compared."], "caution": "Some of these results are doubtful; see the notes after them.", "structure": {"cell": {"a": 4.32, "c": 10.305}, "sites": [["La", "2g", 0, 0.5, 0.254], ["Ni", "1a", 0, 0, 0], ["Ni", "1b", 0.5, 0.5, 0], ["Ni", "2g", 0, 0.5, 0.6288], ["Rh", "1c", 0.5, 0.5, 0.5], ["Sb", "1d", 0, 0, 0.5], ["Sb", "2g", 0, 0.5, 0.8726]], "relaxed_in": "r²SCAN", "before_relaxation": {"source": "a calculated one from the Alexandria database", "space_group": "P-4m2", "cell": {"a": 4.325, "c": 10.441}, "sites": [["La", "2g", 0, 0.5, 0.2547], ["Ni", "1a", 0, 0, 0], ["Ni", "1b", 0.5, 0.5, 0], ["Ni", "2g", 0, 0.5, 0.6317], ["Rh", "1c", 0.5, 0.5, 0.5], ["Sb", "1d", 0, 0, 0.5], ["Sb", "2g", 0, 0.5, 0.8724]]}}, "values": {"formation_energy_eV_per_atom": -0.649, "energy_above_hull_meV_per_atom": 80, "cohesive_energy_eV_per_atom": 4.6, "band_gap_eV": 0.0, "states_at_fermi_level_per_eV_per_atom": 0.93, "unenhanced_sommerfeld_coefficient_mJ_per_K2_per_mol_of_atoms": 2.2, "density_g_per_cm3": 8.47, "volume_Å3_per_atom": 19.23, "magnetic_order": "none", "formation_energy_with_spin_orbit_eV_per_atom": -0.647, "band_gap_with_spin_orbit_eV": 0.0, "states_at_fermi_level_with_spin_orbit_per_eV_per_atom": 0.94, "dimensions_of_bonding": 3, "is_polar": false, "nearest_neighbours_Å": {"Ni–Sb": 2.51, "Ni–Rh": 2.53, "La–Ni": 3.28}, "neighbours": {"La": "8 Ni (4 at 3.28 and 4 at 3.39 Å), 6 Sb (4 at 3.32 and 2 at 3.33 Å) and 2 Rh at 3.33 Å [1 more Sb at 3.93 Å]", "Ni1 and Ni2": "4 Sb at 2.53 Å, 4 Ni at 3.05 Å and 4 La at 3.39 Å", "Ni3": "3 Sb (1 at 2.51 and 2 at 2.53 Å), 2 Rh at 2.53 Å and 4 La at 3.28 Å", "Rh": "4 Ni at 2.53 Å, 4 Sb at 3.05 Å and 4 La at 3.33 Å [distorted cuboctahedron]", "Sb1": "4 Ni at 2.53 Å, 4 Rh at 3.05 Å and 4 La at 3.33 Å [distorted cuboctahedron]", "Sb2": "5 Ni (1 at 2.51 and 4 at 2.53 Å) and 4 La at 3.32 Å [1 more La at 3.93 Å]"}, "lowest_mixture_of_other_formulas": [{"formula": "LaNiRhSb2", "space_group": "P4/nmm", "share_of_atoms": 0.5, "formation_energy_eV_per_atom": -0.843, "structure_is_from": "OQMD"}, {"formula": "Ni", "share_of_atoms": 0.3}, {"formula": "LaSb", "space_group": "Fm-3m", "share_of_atoms": 0.2, "formation_energy_eV_per_atom": -1.534, "structure_is_from": "the Materials Project"}], "energy_above_that_mixture_meV_per_atom": 80}, "notes_on_the_results": {"notes": ["Weak moments appear on a coarse mesh of k-points, but not on the finest. That is from parallel spins. Another start keeps up to 0.21 μB on an atom in its final run, but isn't counted as lower."]}, "run_times": {"relaxation_and_ground_state": ["The learned potential PET-OMat, first guess at the structure, which DFT may not use (10 atoms): 9 s on 4 vCPUs (AMD EPYC).", "r²SCAN single point, 19 runs (10 atoms): from 16 s (192 k-points, light settings) to 62 s (256 k-points, spin-polarised, light settings) on 4 vCPUs (AMD EPYC), summing to 13 min.", "r²SCAN single point, 11 runs (spin-polarised): from 19 s (20 atoms, 96 k-points, light settings) to 77 s (40 atoms, 64 k-points, light settings) on 16 vCPUs (AMD EPYC), summing to 7.6 min.", "r²SCAN relaxation, 2 runs (10 atoms, 196 k-points, spin-polarised, 4 steps): 38 to 39 s each on 16 vCPUs (AMD EPYC).", "r²SCAN single point with band energies (10 atoms, 256 k-points, bands at 126 k-points): 16 s on 16 vCPUs (AMD EPYC).", "r²SCAN single point with density of states (10 atoms, 147 k-points, 1,176-point k-mesh for the density of states): 12 s on 16 vCPUs (AMD EPYC).", "r²SCAN+SOC single point with density of states (10 atoms, 147 k-points, 1,176-point k-mesh for the density of states): 39 s on 16 vCPUs (AMD EPYC).", "Together these used 3.5 vCPU-hours."]}}